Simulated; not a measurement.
{"material": "amorphous SiO₂/largely crystalline HfO₂ with an oxide layer of 75% Ta and 25% Mo", "family": "dipole layers between amorphous silica and largely crystalline hafnia", "design": {"dopant": "Mo", "codopant": "Ta", "share": 75}, "added_cations_1e14_per_cm2": {"Mo": 1.81, "Ta": 5.44}, "method": "Learned potentials made this structure. NEP89 quenched the two films, and PET-MAD relaxed them, and then, with every mass set to 25 u, melted the middle of the stack at 5000 K, held it at 3200 K for 4.5 ps, cooled it to 1400 K in 9 ps and then to 100 K, and relaxed it. r²SCAN at 500 eV (PAW, Γ point, dipole correction) then relaxed it for up to 12 steps, towards 0.12 eV/Å. Atoms tagged 0 stayed where the potentials put them, and those tagged 2 moved as one body. The undoped stacks' and crystalline oxides' values were calculated beforehand in the DFT code, with the same PAW files. A threshold shift is the vacuum step of a blank, which is the same stack with a layer of HfO₂, less this stack's.", "check_against_measurements": "This method missed its check: for six elements, differences between mean shifts were 0.32 V off, where 0.25 was allowed and predicting no change gives 0.44. That supports a large change's direction, and not its size. The other quantities are unchecked. No measured shift was compared for Mo.", "limits": "There is no silicon channel, gate metal or fixed charge, and the layer was put at the interface by hand. The potentials have no explicit long-range electrostatics. PET-MAD's energies favour large dipoles more than r²SCAN's do, so it probably exaggerates differences between layers. The slab's free faces can set its gap. The melt's height is fixed by an assumed volume for each oxide, which the added thickness mostly repeats.", "note": "This is one small glass. Its step scatters from glass to glass by 0.6 to 1.2 V, depending on the layer, so only the mean of many is a prediction. A state's shares are as the DFT code divides it among the atoms, and another division would give other shares.", "zero_of_the_shifts": "The blank only adds HfO₂ to HfO₂, which should shift nothing, yet its vacuum step lies 0.26 ± 0.05 V from that of the stack with no layer, for an unknown cause. So the zero of these shifts is unsure by about that much, and those from the blank were mostly more negative than the measured ones.", "threshold_shift_of_all_cells_V": {"mean": -0.332, "standard_error": 0.071, "cells": 123, "mean_from_the_stack_with_no_layer": -0.061}, "r2SCAN": {"vacuum_step_hafnia_less_silica_eV": -0.875, "slab_gap_eV": 2.504, "highest_filled_state_shares": {"O": 0.95, "Si": 0.0, "Hf": 0.04, "Ta": 0.01, "Mo": 0.0}, "lowest_empty_state_shares": {"O": 0.38, "Si": 0.01, "Hf": 0.03, "Ta": 0.02, "Mo": 0.56}, "threshold_shift_V": -0.71, "largest_force_left_eV_per_angstrom": 0.096, "dopants": {"Mo": {"effective_coordination_number": 4.32, "oxygen_bond_angstrom": 1.799, "share_of_its_oxygens_on_Si": 0.22, "share_of_its_oxygens_on_Hf": 0.33}, "Ta": {"effective_coordination_number": 4.88, "oxygen_bond_angstrom": 1.924, "share_of_its_oxygens_on_Si": 0.18, "share_of_its_oxygens_on_Hf": 0.64}}, "Si_O_Si_bridges": 44, "oxygens_on_one_Si": 8, "O_O_bonds": 0}, "structure_from_the_learned_potentials": {"cell_angstrom": [10.5, 10.5, 30.0], "elements": "O O Si O O O O Si O O O Si O O O Si O Si Si O O O O O O O Si O Si Si O O O Si O O Si O Si O Si O O O O Si O O Si O Si O O O O Si O O Si O O Si Si O O Si Si O Si Si O O O Hf O Hf O Hf Hf Hf Hf Hf O O O O O Hf O O O O O O O Hf O Hf O Hf O Hf O O Hf O Hf O Hf O O O Hf O O O O Hf O O O O O Hf O Hf Hf O O O Hf O Hf O O O O Hf O Hf O O O O O O Ta O Mo O O O O Ta Mo O Ta O Ta O O O O O Ta Ta O O O O O O O", "tags": "01110110011110011111010011011001010100000110011000001100011110110000110111122212122222121112121122212221112212111122212212121121121111112222212111111111111111111111111111111", "positions_angstrom": [[8.967, 6.445, 8.251], [7.555, 7.384, 13.176], [1.899, 3.278, 12.017], [4.996, 6.857, 9.753], [9.405, 0.626, 8.138], [9.803, 6.561, 12.176], [9.418, 4.725, 10.402], [9.169, 3.607, 6.382], [5.308, 5.463, 5.424], [3.396, 8.245, 17.478], [7.258, 2.451, 14.096], [8.581, 7.597, 11.926], [2.858, 7.549, 11.277], [7.286, 8.563, 8.015], [1.901, 3.538, 7.664], [10.307, 10.224, 12.175], [7.763, 0.039, 10.117], [2.036, 4.339, 9.054], [9.294, 10.411, 9.553], [1.263, 9.542, 12.051], [4.008, 9.13, 7.504], [3.599, 4.75, 9.158], [6.119, 5.39, 7.856], [0.86, 5.498, 8.925], [2.801, 9.587, 9.805], [7.714, 2.297, 11.521], [3.455, 10.267, 8.5], [0.833, 4.444, 12.422], [2.633, 9.14, 11.346], [6.698, 5.622, 6.305], [3.082, 10.198, 5.342], [10.192, 0.543, 10.737], [2.336, 0.606, 7.676], [7.191, 0.76, 11.426], [7.866, 4.524, 5.957], [8.0, 9.301, 17.865], [9.377, 0.523, 6.511], [7.292, 7.122, 5.949], [1.704, 3.716, 6.062], [3.676, 7.601, 5.209], [1.979, 0.696, 6.081], [9.241, 9.032, 12.032], [5.329, 7.592, 12.255], [3.804, 6.419, 7.388], [4.608, 0.813, 9.022], [4.708, 3.971, 11.891], [6.12, 4.172, 12.626], [8.884, 2.026, 6.058], [8.414, 7.812, 8.926], [9.402, 3.874, 7.968], [4.685, 5.792, 8.58], [0.396, 0.261, 5.933], [1.838, 3.417, 10.387], [1.492, 2.007, 12.969], [2.661, 4.949, 5.499], [9.754, 5.168, 8.873], [0.123, 4.007, 5.7], [3.448, 3.314, 12.724], [7.502, 3.321, 12.762], [4.053, 5.393, 11.685], [7.9, 7.416, 10.447], [7.172, 8.71, 6.381], [9.876, 4.977, 11.944], [4.954, 3.075, 10.559], [8.358, 9.813, 6.012], [4.127, 9.036, 5.888], [3.829, 6.07, 5.806], [2.122, 2.226, 5.505], [4.324, 6.889, 11.227], [4.513, 1.51, 10.468], [5.762, 9.239, 5.715], [9.629, 8.854, 9.194], [1.977, 2.748, 15.798], [7.235, 3.074, 19.234], [0.613, 1.854, 20.824], [3.867, 9.377, 23.257], [0.365, 5.496, 24.737], [2.114, 1.541, 24.36], [7.221, 8.303, 19.397], [7.362, 4.133, 23.267], [5.551, 5.497, 20.682], [2.115, 6.793, 24.365], [9.105, 5.543, 22.785], [7.367, 7.941, 24.791], [9.102, 0.293, 22.773], [0.364, 7.939, 24.787], [4.149, 6.85, 20.143], [0.364, 4.13, 23.262], [9.787, 0.041, 19.038], [3.66, 9.499, 21.133], [9.287, 7.489, 19.688], [5.617, 8.263, 22.976], [6.056, 1.552, 18.818], [2.114, 5.542, 22.781], [2.615, 4.539, 18.854], [2.564, 7.834, 15.715], [7.362, 2.688, 24.789], [7.364, 9.379, 23.257], [9.111, 3.017, 22.973], [8.956, 5.652, 20.573], [9.114, 8.263, 22.973], [0.363, 9.378, 23.258], [7.359, 0.246, 24.731], [0.329, 4.914, 20.984], [0.338, 8.723, 19.332], [5.729, 4.482, 18.922], [9.11, 1.542, 24.359], [5.613, 3.016, 22.975], [2.281, 0.7, 20.765], [5.616, 5.545, 22.783], [0.305, 9.65, 21.17], [7.125, 6.786, 20.755], [9.458, 0.851, 20.843], [7.202, 4.097, 16.759], [3.866, 0.243, 24.73], [2.116, 3.014, 22.97], [0.365, 2.686, 24.782], [2.322, 4.354, 16.903], [5.612, 0.294, 22.771], [3.865, 7.938, 24.787], [7.326, 4.282, 21.081], [2.115, 8.263, 22.973], [7.361, 9.63, 20.989], [5.616, 6.792, 24.369], [1.872, 6.107, 16.059], [0.592, 1.561, 14.935], [5.612, 1.539, 24.36], [9.314, 5.841, 15.969], [3.872, 4.461, 21.226], [0.356, 0.246, 24.73], [5.74, 0.55, 20.481], [7.644, 1.736, 20.729], [2.237, 5.47, 20.48], [0.32, 8.153, 17.298], [10.28, 0.295, 16.316], [9.671, 2.913, 15.502], [7.361, 5.496, 24.747], [9.113, 6.794, 24.369], [3.861, 2.686, 24.789], [3.865, 4.13, 23.264], [2.112, 0.291, 22.777], [2.132, 9.925, 19.142], [3.864, 5.496, 24.739], [4.285, 4.908, 16.55], [2.215, 0.144, 14.631], [7.298, 0.728, 16.142], [9.244, 4.056, 16.898], [6.289, 6.97, 18.111], [5.886, 7.601, 14.069], [3.682, 9.7, 12.49], [7.398, 0.063, 12.886], [6.056, 9.219, 14.707], [8.764, 4.28, 12.89], [3.2, 0.859, 13.251], [10.004, 7.531, 15.803], [3.116, 1.315, 11.239], [8.784, 0.424, 17.346], [4.78, 1.233, 14.242], [3.578, 8.524, 19.368], [4.056, 7.472, 14.491], [8.633, 4.69, 18.862], [5.59, 0.739, 11.38], [1.789, 7.406, 19.812], [8.699, 8.518, 15.419], [6.585, 0.736, 14.455], [5.934, 5.411, 17.141], [3.995, 1.561, 20.664], [8.733, 2.268, 18.012], [0.398, 4.301, 17.572], [5.364, 9.327, 19.268], [6.298, 6.416, 15.331], [10.033, 0.546, 13.497], [0.765, 7.979, 14.607]]}, "structure_after_r2SCAN": {"cell_angstrom": [10.5, 10.5, 30.0], "elements": "O O Si O O O O Si O O O Si O O O Si O Si Si O O O O O O O Si O Si Si O O O Si O O Si O Si O Si O O O O Si O O Si O Si O O O O Si O O Si O O Si Si O O Si Si O Si Si O O O Hf O Hf O Hf Hf Hf Hf Hf O O O O O Hf O O O O O O O Hf O Hf O Hf O Hf O O Hf O Hf O Hf O O O Hf O O O O Hf O O O O O Hf O Hf Hf O O O Hf O Hf O O O O Hf O Hf O O O O O O Ta O Mo O O O O Ta Mo O Ta O Ta O O O O O Ta Ta O O O O O O O", "tags": "01110110011110011111010011011001010100000110011000001100011110110000110111122212122222121112121122212221112212111122212212121121121111112222212111111111111111111111111111111", "positions_angstrom": [[8.967, 6.445, 8.251], [7.628, 7.333, 13.174], [1.944, 3.232, 12.008], [5.023, 6.86, 9.74], [9.405, 0.626, 8.138], [9.861, 6.532, 12.149], [9.426, 4.703, 10.397], [9.169, 3.607, 6.382], [5.308, 5.463, 5.424], [3.496, 8.099, 17.483], [7.33, 2.383, 14.097], [8.634, 7.568, 11.917], [2.915, 7.534, 11.274], [7.286, 8.563, 8.015], [1.901, 3.538, 7.664], [10.354, 10.199, 12.164], [7.79, 0.02, 10.117], [2.036, 4.335, 9.058], [9.317, 10.399, 9.548], [1.315, 9.529, 12.054], [4.008, 9.13, 7.504], [3.596, 4.758, 9.161], [6.119, 5.39, 7.856], [0.86, 5.498, 8.925], [2.801, 9.581, 9.796], [7.766, 2.273, 11.522], [3.455, 10.267, 8.5], [0.868, 4.399, 12.402], [2.672, 9.12, 11.335], [6.698, 5.622, 6.305], [3.082, 10.198, 5.342], [10.234, 0.516, 10.727], [2.336, 0.606, 7.676], [7.22, 0.747, 11.423], [7.866, 4.524, 5.957], [8.099, 9.219, 17.894], [9.377, 0.523, 6.511], [7.292, 7.122, 5.949], [1.704, 3.716, 6.062], [3.676, 7.601, 5.209], [1.979, 0.696, 6.081], [9.298, 9.0, 12.011], [5.4, 7.589, 12.257], [3.804, 6.419, 7.388], [4.608, 0.813, 9.022], [4.755, 3.962, 11.892], [6.163, 4.121, 12.644], [8.884, 2.026, 6.058], [8.414, 7.812, 8.926], [9.402, 3.874, 7.968], [4.685, 5.792, 8.58], [0.396, 0.261, 5.933], [1.856, 3.392, 10.374], [1.554, 1.974, 12.987], [2.661, 4.949, 5.499], [9.754, 5.168, 8.873], [0.123, 4.007, 5.7], [3.486, 3.323, 12.717], [7.551, 3.279, 12.779], [4.135, 5.395, 11.686], [7.922, 7.407, 10.449], [7.172, 8.71, 6.381], [9.913, 4.943, 11.934], [4.985, 3.08, 10.547], [8.358, 9.813, 6.012], [4.127, 9.036, 5.888], [3.829, 6.07, 5.806], [2.122, 2.226, 5.505], [4.39, 6.892, 11.234], [4.538, 1.518, 10.465], [5.762, 9.239, 5.715], [9.641, 8.843, 9.174], [2.085, 2.628, 15.787], [7.313, 2.94, 19.248], [0.666, 1.688, 20.863], [3.958, 9.237, 23.274], [0.456, 5.356, 24.754], [2.205, 1.4, 24.377], [7.313, 8.176, 19.401], [7.453, 3.993, 23.284], [5.641, 5.361, 20.701], [2.206, 6.653, 24.382], [9.196, 5.403, 22.802], [7.458, 7.801, 24.808], [9.193, 0.152, 22.79], [0.455, 7.798, 24.804], [4.27, 6.718, 20.129], [0.455, 3.99, 23.279], [9.93, -0.086, 19.03], [3.749, 9.349, 21.146], [9.384, 7.352, 19.704], [5.708, 8.123, 22.993], [6.085, 1.459, 18.853], [2.204, 5.402, 22.798], [2.717, 4.429, 18.861], [2.659, 7.696, 15.724], [7.453, 2.548, 24.806], [7.455, 9.239, 23.274], [9.202, 2.876, 22.99], [9.043, 5.522, 20.588], [9.204, 8.123, 22.99], [0.454, 9.238, 23.275], [7.45, 0.106, 24.748], [0.423, 4.804, 20.984], [0.433, 8.584, 19.342], [5.852, 4.392, 18.92], [9.201, 1.402, 24.376], [5.704, 2.876, 22.992], [2.344, 0.546, 20.786], [5.707, 5.405, 22.8], [0.394, 9.493, 21.179], [7.21, 6.658, 20.753], [9.516, 0.674, 20.847], [7.294, 3.98, 16.737], [3.957, 0.103, 24.747], [2.207, 2.873, 22.987], [0.456, 2.546, 24.799], [2.435, 4.226, 16.914], [5.702, 0.153, 22.788], [3.956, 7.797, 24.804], [7.418, 4.149, 21.092], [2.206, 8.123, 22.99], [7.474, 9.51, 20.995], [5.707, 6.652, 24.386], [1.969, 5.97, 16.058], [0.668, 1.468, 14.95], [5.703, 1.399, 24.377], [9.417, 5.708, 15.978], [3.964, 4.336, 21.241], [0.447, 0.105, 24.746], [5.808, 0.42, 20.505], [7.723, 1.599, 20.738], [2.333, 5.348, 20.49], [0.407, 8.001, 17.307], [10.418, 0.161, 16.325], [9.732, 2.782, 15.529], [7.452, 5.356, 24.764], [9.204, 6.653, 24.386], [3.952, 2.545, 24.806], [3.956, 3.989, 23.281], [2.202, 0.15, 22.794], [2.229, 9.784, 19.151], [3.955, 5.355, 24.756], [4.386, 4.813, 16.552], [2.283, 0.053, 14.6], [7.449, 0.621, 16.112], [9.34, 3.947, 16.923], [6.448, 6.867, 18.068], [5.972, 7.531, 14.08], [3.752, 9.691, 12.437], [7.43, 0.015, 12.861], [6.145, 9.154, 14.727], [8.802, 4.259, 12.894], [3.266, 0.819, 13.257], [10.105, 7.404, 15.803], [3.146, 1.33, 11.244], [8.91, 0.313, 17.345], [4.851, 1.168, 14.253], [3.676, 8.392, 19.374], [4.142, 7.385, 14.488], [8.738, 4.554, 18.868], [5.624, 0.748, 11.363], [1.901, 7.282, 19.824], [8.796, 8.396, 15.448], [6.657, 0.661, 14.458], [6.045, 5.3, 17.127], [4.058, 1.407, 20.712], [8.812, 2.137, 18.034], [0.514, 4.139, 17.559], [5.463, 9.211, 19.283], [6.384, 6.325, 15.321], [10.076, 0.513, 13.492], [0.865, 7.861, 14.616]]}, "run_times": ["melt and quench of 2 cells with the learned potential PET-MAD, 64 runs (173 atoms): 2,261 to 5,002 s each on 4 vCPUs (AMD EPYC, Intel Xeon).", "r²SCAN relaxation, 128 runs (173 atoms): 143 to 1,154 s each on 16 vCPUs (AMD EPYC, Intel Xeon).", "HSE06 single point, 4 runs (173 atoms): 465 to 1,065 s each on 16 vCPUs (AMD EPYC, Intel Xeon)."]}